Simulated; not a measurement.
{"formula": "La2MgRh4Si3", "space_group": "P-4m2", "property": "plasma frequency and Fermi velocity", "method": {"name": "r²SCAN", "program": "The DFT code and BoltzTraP2 26.3.1", "known_error": "In our tests on 28 metals, its plasma frequencies missed the measured ones by 13% in the median and were mostly too high, most of all in the magnets Fe and FeSn, at 1.7 and 2.6 times the measured."}, "notes": ["BoltzTraP2 interpolated the bands from 288 irreducible k-points. The sums over the Fermi surface are at 300 K, without spin–orbit coupling. The plasma frequency is Drude's, unscreened. All electrons are taken to have one mean free path λ, which isn't calculated. Correlations that make electrons heavier are left out."], "values": {"plasma_frequency_eV": 3.58, "rms_fermi_velocity_1e5_m_per_s": 3.4, "resistivity_times_mean_free_path_1e-16_ohm_m2": 15.0, "lowest_plasma_frequency_eV": 2.76, "highest_plasma_frequency_eV": 3.92, "resistivity_times_mean_free_path_along_best_axis_1e-16_ohm_m2": 12.6, "resistivity_times_mean_free_path_along_worst_axis_1e-16_ohm_m2": 23.6}, "structure": {"cell": {"a": 4.172, "c": 10.353}, "sites": [["La", "2g", 0, 0.5, 0.2512], ["Mg", "1a", 0, 0, 0], ["Rh", "1c", 0.5, 0.5, 0.5], ["Rh", "1d", 0, 0, 0.5], ["Rh", "2g", 0, 0.5, 0.8571], ["Si", "1b", 0.5, 0.5, 0], ["Si", "2g", 0, 0.5, 0.62]], "relaxed_in": "r²SCAN", "starting_structure": "a calculated one from the Alexandria database"}, "ground_state": {"method": "r²SCAN", "program": "dft", "energy_above_hull_meV_per_atom": 11, "magnetic_order": "none"}, "notes_on_the_results": {"notes": ["The plasma frequency is 3.92 eV in the ab plane and 2.76 along c, with a root mean square of 3.58. On their own k-mesh, these sums have 0.76 states per eV and atom at the Fermi level.", "The resistivity times λ is 12.6 × 10⁻¹⁶ Ω m² in the ab plane and 23.6 along c, with a harmonic mean of 15.0."]}, "run_times": {"this_property": ["r²SCAN single point with band energies (10 atoms, 256 k-points, bands at 50 k-points): 22 s on 4 vCPUs (AMD EPYC).", "r²SCAN single point with band energies, 4 runs (10 atoms, 256 k-points): from 12 s (bands at 126 k-points) to 21 s (bands at 320 k-points) on 16 vCPUs (AMD EPYC), summing to 65 s.", "BoltzTraP2, band interpolation and Boltzmann transport, 3 runs (10 atoms, 7 bands): from 4 s (50 irreducible k-points) to 5 s (126 irreducible k-points) on 4 vCPUs (AMD EPYC), summing to 13 s.", "Together these used 20 vCPU-minutes."]}}